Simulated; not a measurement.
{"formula": "CaY4", "space_group": "I4/m", "property": "plasma frequency and Fermi velocity", "method": {"name": "r²SCAN", "program": "The DFT code and BoltzTraP2 26.3.1", "known_error": "In our tests on 28 metals, its plasma frequencies missed the measured ones by 13% in the median and were mostly too high, most of all in the magnets Fe and FeSn, at 1.7 and 2.6 times the measured."}, "notes": ["BoltzTraP2 interpolated the bands from 594 irreducible k-points. The sums over the Fermi surface are at 300 K, without spin–orbit coupling. The plasma frequency is Drude's, unscreened. All electrons are taken to have one mean free path λ, which isn't calculated. Correlations that make electrons heavier are left out.", "These are the figures of the magnetic order that is given, and can change much with that order.", "The remaining notes are on the crystal's structure and ground state.", "r²SCAN can give a metal moments that are too large, or that the real one lacks, and can choose the wrong order."], "values": {"plasma_frequency_eV": 1.73, "rms_fermi_velocity_1e5_m_per_s": 2.11, "resistivity_times_mean_free_path_1e-16_ohm_m2": 37.0, "lowest_plasma_frequency_eV": 1.23, "highest_plasma_frequency_eV": 2.43, "resistivity_times_mean_free_path_along_best_axis_1e-16_ohm_m2": 18.6, "resistivity_times_mean_free_path_along_worst_axis_1e-16_ohm_m2": 73.1}, "structure": {"cell": {"a": 8.046, "c": 5.416}, "sites": [["Ca", "2a", 0, 0, 0], ["Y", "8h", 0.1925, 0.4015, 0]], "relaxed_in": "r²SCAN", "starting_structure": "a calculated one from the Alexandria database"}, "ground_state": {"method": "r²SCAN", "program": "dft", "energy_above_hull_meV_per_atom": 119, "magnetic_order": "antiferromagnetic"}, "notes_on_the_results": {"notes": ["The plasma frequency is 1.23 eV in the ab plane and 2.43 along c, with a root mean square of 1.73. On their own k-mesh, these sums have 0.90 states per eV and atom at the Fermi level.", "The resistivity times λ is 73.1 × 10⁻¹⁶ Ω m² in the ab plane and 18.6 along c, with a harmonic mean of 37.0."]}, "run_times": {"this_property": ["r²SCAN single point with band energies, 7 runs (10 atoms, 250 k-points, spin-polarised): from 18 s (bands at 36 k-points) to 41 s (bands at 594 k-points) on 16 vCPUs, summing to 3.8 min.", "BoltzTraP2, band interpolation and Boltzmann transport, 4 runs (10 atoms, 18 bands): from 5 s (36 irreducible k-points) to 8 s (594 irreducible k-points) on 4 vCPUs (AMD EPYC), summing to 23 s.", "Together these used 63 vCPU-minutes."]}}